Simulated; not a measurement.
{"formula": "ScMgZn2", "space_group": "Cmcm", "property": "Bader charges", "method": {"name": "r²SCAN, with Bader's analysis of the density", "program": "our DFT code", "known_error": "In our tests on over 100 crystals, our DFT code's and VASP's mean charges of an element differed by 0.01 e in the median, and by about 0.3 e at most, in perchlorates, where our DFT code's match a calculation with all the electrons."}, "notes": ["A Bader charge is not an oxidation state: in a salt it's usually smaller, and in an alloy it also counts how the atoms share the space.", "Our own script averages the atoms' charges, and gives any maximum of the density on a bond between two like atoms of a non-metal or metalloid to those atoms.", "Electrons between the atoms, as in an electride, count as an atom's unless the density has a maximum there."], "values": {"mean_charges_e": {"Sc": 1.42, "Mg": 1.5, "Zn": -1.46}, "mean_basin_volumes_Å3": {"Sc": 12.5, "Mg": 6.5, "Zn": 26.0}}, "structure": {"cell": {"a": 6.559, "b": 9.542, "c": 4.536}, "sites": [["Sc", "4c", 0, 0.1301, 0.25], ["Mg", "4c", 0, 0.6503, 0.25], ["Zn", "8g", 0.2731, 0.8966, 0.25]], "relaxed_in": "r²SCAN", "starting_structure": "a calculated one from the Open Quantum Materials Database"}, "ground_state": {"method": "r²SCAN", "program": "our DFT code", "energy_above_hull_meV_per_atom": 50, "magnetic_order": "none"}, "notes_on_the_results": {"notes": ["The remaining notes are on the crystal's structure and ground state.", "The crystal lies 50 meV per atom above another structure of this formula, one from the Materials Project in space group Fm-3m."]}, "run_times": {"this_property": ["Our DFT code, r²SCAN single point with Bader charges (8 atoms, 648 k-points): 31 s on 4 vCPUs (Intel Xeon)."]}}